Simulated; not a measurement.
{"formula": "KAgPuBr6", "space_group": "P-31c", "property": "magnetic ground state among collinear orders", "method": {"name": "r²SCAN+U (U = 1 eV on Pu)", "program": "dft", "known_error": "Our tests don't give its error for the magnetic order of a compound of Np or Pu, and it can choose the wrong order, or give one to a crystal that really has none."}, "notes": ["The moments are spins alone, and a site's is that within a sphere whose radius is about 0.4 of its atom's shortest bond.", "The values with spin–orbit coupling rest on a further run, with no atom moved and the spins started along c. All the others leave it out. A small change in an actinide's spin doesn't show that the coupling matters little.", "The moments on plutonium are the spins alone, without the orbital moment, which opposes the spin and is usually as large or larger. The real moments on plutonium, and their order, may be quite different, or they may vanish. With five 5f electrons plutonium's real moment is about 1 μB at most, and with six it is zero, so a larger spin here doesn't mean a larger real moment.", "The ground state's two gaps alone don't show whether spin–orbit coupling has inverted the bands."], "caution": "Some of these results are doubtful; see the notes after them.", "values": {"magnetic_order": "ferromagnetic", "kind_of_order_is_decided_in_this_method": false, "net_moment_μB_per_formula_unit": 4.0, "magnetisation_T": 0.14, "site_moments_μB": {"Pu": 4.07, "Br": -0.04}, "with_spin_orbit": {"sizes_of_spin_moments_μB": {"Pu": 3.85}, "net_spin_moment_μB_per_formula_unit": 3.86}, "without_it_on_the_same_k_points": {"sizes_of_spin_moments_μB": {"Pu": 4.07}, "net_spin_moment_μB_per_formula_unit": 4.0}, "list_of_orders": [{"order": "spins opposed in none of the Pu–Pu pairs at 7.21 Å and all at 8.30 Å", "energy_meV_per_magnetic_atom": -0.1}, {"order": "spins opposed in none of the Pu–Pu pairs at 7.21 Å and half at 8.30 Å", "energy_meV_per_magnetic_atom": 0.0}, {"order": "parallel spins", "energy_meV_per_magnetic_atom": 0}, {"order": "spins opposed in all of the Pu–Pu pairs at 7.21 Å and none at 8.30 Å", "energy_meV_per_magnetic_atom": 0.7}]}, "structure": {"cell": {"a": 7.247, "c": 14.38}, "sites": [["K", "2b", 0, 0, 0], ["Ag", "2c", "1/3", "2/3", 0.25], ["Pu", "2d", "2/3", "1/3", 0.25], ["Br", "12i", 0.0106, 0.3661, 0.6379]], "relaxed_in": "r²SCAN+U (U = 1 eV on Pu)", "starting_structure": "a calculated one from the Alexandria database"}, "ground_state": {"method": "r²SCAN+U", "program": "dft", "energy_above_hull_meV_per_atom": 21}, "notes_on_the_results": {"notes": ["By their coarse meshes of k-points, the list's energies can be several meV off.", "The magnetic order is undecided, since the lowest states are too close to rank with confidence. One of them has opposed spins and no net moment, and the values are for another. The spins lie 7.2 Å or more apart and hardly couple, so they would be paramagnetic at all but the lowest temperatures.", "No state is clearly lower than this one, of those found from nine collinear starts. The list's distances and energies, per Pu, are from rougher runs with fewer k-points, on the structure relaxed from parallel spins. With the full k-points, and relaxed only where that promised a gain, the best other state lies 0.1 meV per Pu lower. That is so slight that parallel spins are shown by convention. In the rougher runs, an opposed order at +0.8 meV per Pu has a gap in r²SCAN+U that is 0.06 eV wider than parallel spins'. The list leaves out further states, from +0.7 up.", "An order of the f orbitals strains the crystal by up to 1.1% and shifts atoms by up to 0.06 Å, which is averaged out in the structure that is given.", "The electrons with a U may settle in several states, and this is the lowest that a search found in this cell. The orbitals with a U have less symmetry than the starting structure, and the atoms were free to follow. An order of f orbitals can distort a crystal far more here than it really does. A run that starts from free atoms' orbitals, with high parallel spins, ends instead in another insulating state. That lies 24 meV per atom above the lowest state that a search of the orbitals finds, with both on a starting guess that a learned potential had relaxed and DFT hadn't."]}}